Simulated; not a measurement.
{"title": "The residual resistivity of WSi2 (C11b) with B on sites of Si, 3.2 for each 100 of all its sites, which is 5% of its Si sites", "composition, at.%": {"W": 33.3, "Si": 63.5, "B": 3.2}, "the perfect crystal": "WSi2 (C11b), I4/mmm (139)", "series": ["The residual resistivity of WSi2 (C11b) with B on sites of Si", "The residual resistivity of WSi2 (C11b) with defects, about 3 for each 100 of all the crystal's sites", "The residual resistivity of silicides with B on sites of Si, about 3 for each 100 of all the crystal's sites"], "method": "The Kubo–Greenwood formula, summed by our own script on the levels and velocities of plane-wave PAW DFT in VASP 6.6.1, in r²SCAN, PBEsol and LDA, all on structures that PBEsol relaxed at 520 eV on 2×2×2 k-points. Each method has one self-consistent run on each cell, on 8 other inequivalent k-points, at 400 eV, with a Gaussian smearing of 0.1 eV and the PBE PAW datasets B, Si and W. The runs have no spin, and no moments were tried. A periodic cell conducts perfectly by itself, so each one's conductivity, as a mean over directions, was summed with an added scattering rate η of 0.1 to 0.5 eV (a Lorentzian's half width), and fitted to 1/(ρ + aη) + cη. The result is the cells' mean ρ, and the extrapolation is our own. The atoms are at rest, so it leaves out phonons, as well as grain boundaries, surfaces, spin–orbit coupling and localisation beyond the cell.", "structures found by": "Three supercells of different shapes each had 63 W and 126 Si sites. In each, 6 random Si atoms were replaced by B. Each cell was shaken and relaxed on the learned potential PET-MAD, and PBEsol then relaxed its atoms and its cell. The disorder is frozen in, and wasn't annealed. We didn't calculate whether the crystal would hold so much, or would hold it in this form, so a real film may instead have other defects, clusters or a second phase.", "our tests": "We compared about 680 of our results with about 3 defects for each 100 sites, in PBEsol, with the dilute limit by another method and program, which they needn't match exactly. In hosts with ample carriers, about 530 defects with no spin gave a median of 0.99 times that limit, with four fifths between 0.78 and 1.22 times, and all between 0.3 and 2.5. Another 70 weak scatterers, whose limit is under 5 µΩ·cm, gave 0.8 to 2.3 times, and 34 that were run with spin 0.2 to 1.9. In semimetals and other hosts with few carriers, 46 gave 0.1 to 3.3 times. That leaves out the cases that we call unresolved and ten whose guests lay in another place, and no larger amount was compared. The functionals share these errors, so their spread is no bound on them.", "lab check": "This method narrowly passed its lab check on crystals. r²SCAN (or PBEsol, for three with moments) was off by a factor of 1.32 on average, where our limit for passing is 1.35, against the measured residual resistivities of 21 crystals with 2 to 26% of vacancies or solutes. It gave 0.6 to 1.3 times the measured value, but 3.5 times for one nitride whose perfect crystal is unstable. It put in the right order all ten pairs that differ only in amount, and whose measured values differ by over 20%. None had interstitials or exchanged atoms, and none was of NiAl, TiN, Ru, Mo, Rh or Ir.", "doubts": ["The perfect crystal should give zero, but gives 1.3 µΩ·cm in r²SCAN, 1.2 µΩ·cm in PBEsol and 1.2 µΩ·cm in LDA, as the fit can take low transitions between a crystal's own bands for scattering. This value may be too high by about as much.", "Some of these results are doubtful; see the notes after them."], "the methods' range, as % of their mean": 8, "each element's rough share of the states at the Fermi level within the atoms' spheres, in r²SCAN, %": {"W": 93, "Si": 7, "B": 1}, "the first cell": {"vectors, Å": [[-11.136, 4.777, 3.904], [6.362, 9.553, 7.805], [1.592, 7.962, -11.71]], "atoms, Å": [["B", -3.18, 9.55, -5.06], ["B", 3.19, 6.38, 5.04], ["B", -6.36, 9.57, 5.07], ["B", 3.19, 9.53, 2.75], ["B", -3.18, 12.74, 5.08], ["B", -4.78, 4.77, -1.17], ["Si", 1.59, 7.97, -9.11], ["Si", 1.59, 7.97, -6.51], ["Si", -3.19, 3.2, 2.61], ["Si", -1.65, 11.09, -6.48], ["Si", -1.59, 4.78, -1.29], ["Si", -1.6, 4.78, 1.29], ["Si", -0.01, 6.38, -5.2], ["Si", -0.01, 6.37, -2.61], ["Si", 0.01, 3.2, 2.61], ["Si", 1.6, 11.16, -6.51], ["Si", 1.6, 4.78, -1.29], ["Si", 1.61, 4.79, 1.3], ["Si", -6.35, 12.74, -5.2], ["Si", -6.35, 12.73, -2.61], ["Si", -6.36, 6.36, 2.6], ["Si", -6.36, 6.37, 5.2], ["Si", -4.77, 7.96, -1.3], ["Si", -4.78, 7.96, 1.29], ["Si", -3.18, 9.55, -2.65], ["Si", -3.18, 12.74, -5.2], ["Si", -3.18, 12.74, -2.61], ["Si", -3.19, 6.37, 2.61], ["Si", -3.2, 6.38, 5.2], ["Si", -1.6, 7.96, -1.3], ["Si", -1.59, 7.96, 1.3], ["Si", -0.01, 9.55, -5.2], ["Si", 0.0, 9.55, -2.61], ["Si", 0.0, 12.74, -5.2], ["Si", -0.01, 12.74, -2.61], ["Si", 0.02, 6.38, 2.61], ["Si", 0.01, 6.38, 5.19], ["Si", 1.6, 7.95, -1.28], ["Si", 1.67, 8.01, 1.34], ["Si", 3.19, 9.56, -5.2], ["Si", 3.18, 9.55, -2.6], ["Si", 3.24, 12.8, -5.24], ["Si", 3.18, 12.74, -2.61], ["Si", 3.24, 6.33, 2.61], ["Si", -7.95, 11.14, -1.29], ["Si", -7.95, 11.14, 1.31], ["Si", -7.89, 8.03, 6.48], ["Si", -6.36, 15.94, -2.62], ["Si", -6.35, 9.56, 2.66], ["Si", -4.77, 11.14, -1.3], ["Si", -4.77, 11.14, 1.31], ["Si", -4.84, 8.05, 6.47], ["Si", -3.19, 15.94, -2.62], ["Si", -3.19, 9.57, 2.63], ["Si", -3.19, 9.57, 5.21], ["Si", -1.6, 11.14, -1.3], ["Si", -1.59, 11.15, 1.31], ["Si", -1.59, 7.97, 6.51], ["Si", 0.0, 15.93, -2.61], ["Si", 0.01, 9.55, 2.61], ["Si", 0.01, 9.56, 5.2], ["Si", 1.59, 11.15, -1.29], ["Si", 1.65, 11.08, 1.33], ["Si", 3.25, 15.87, -5.25], ["Si", 3.18, 15.93, -2.62], ["Si", 3.18, 9.55, 5.15], ["Si", 4.78, 11.14, -1.28], ["Si", 4.72, 11.07, 1.34], ["Si", 6.3, 15.87, -5.25], ["Si", 6.36, 15.93, -2.62], ["Si", -6.36, 12.73, 2.63], ["Si", -6.42, 12.78, 5.24], ["Si", -4.77, 14.34, -1.29], ["Si", -4.77, 14.32, 1.31], ["Si", -4.83, 17.58, -1.34], ["Si", -4.77, 17.51, 1.29], ["Si", -4.79, 11.16, 6.46], ["Si", -4.79, 11.16, 9.09], ["Si", -3.19, 12.73, 2.67], ["Si", -1.59, 14.33, -1.29], ["Si", -1.6, 14.32, 1.3], ["Si", -1.6, 17.52, -1.3], ["Si", -1.59, 17.51, 1.29], ["Si", -1.65, 11.21, 6.47], ["Si", -1.58, 11.15, 9.08], ["Si", 0.01, 12.72, 2.62], ["Si", 0.06, 12.78, 5.23], ["Si", 1.59, 14.33, -1.29], ["Si", 1.59, 14.33, 1.3], ["Si", 1.59, 17.52, -1.29], ["Si", 1.65, 17.57, 1.33], ["Si", 1.59, 11.14, 6.5], ["Si", 1.59, 11.15, 9.09], ["Si", 3.18, 12.72, 2.61], ["Si", 3.13, 12.78, 5.23], ["Si", 4.77, 14.33, -1.3], ["Si", 4.77, 14.33, 1.3], ["Si", 4.77, 17.52, -1.29], ["Si", -1.65, 8.02, -6.48], ["Si", 4.75, 11.14, 6.5], ["Si", -1.6, 1.6, 1.29], ["Si", 6.35, 12.71, 2.61], ["Si", -0.01, 3.17, -2.61], ["Si", -4.74, 14.26, 6.48], ["Si", -4.79, 14.32, 9.09], ["Si", -3.18, 15.91, 2.62], ["Si", -3.18, 15.9, 5.2], ["Si", -3.19, 12.74, 10.4], ["Si", -7.95, 11.15, -6.52], ["Si", -1.64, 14.27, 6.47], ["Si", -7.95, 4.77, 1.28], ["Si", 0.0, 15.92, 2.62], ["Si", 0.05, 15.85, 5.23], ["Si", -6.36, 3.19, 2.6], ["Si", -4.71, 11.09, -6.48], ["Si", -4.78, 4.77, 1.25], ["Si", -3.18, 6.37, -5.19], ["Si", -3.24, 6.31, -2.58], ["Si", -3.19, 19.1, 2.61], ["Si", -9.55, 9.55, -2.6], ["Si", -9.54, 6.37, 2.61], ["Si", -9.54, 6.38, 5.2], ["Si", -7.94, 7.94, -1.3], ["Si", -7.94, 7.96, 1.3], ["Si", -6.36, 9.55, -5.2], ["Si", -6.36, 9.54, -2.61], ["W", 6.36, 9.55, 7.8], ["W", -3.2, 3.2, -0.02], ["W", -1.59, 4.77, -3.9], ["W", 0.0, 6.37, -7.8], ["W", 0.0, 3.19, 0.0], ["W", -9.55, 9.55, 0.0], ["W", -6.36, 12.73, -7.81], ["W", -6.35, 6.34, -0.02], ["W", -4.75, 7.97, -3.92], ["W", -3.18, 9.56, -7.82], ["W", -3.18, 12.74, -7.8], ["W", -3.2, 6.35, -0.02], ["W", -1.61, 7.98, -3.92], ["W", 0.0, 9.56, -7.81], ["W", -1.59, 4.78, 3.9], ["W", 0.0, 6.37, 0.0], ["W", 1.59, 7.96, -3.9], ["W", -7.94, 14.34, -3.91], ["W", 1.62, 4.8, 3.92], ["W", -7.93, 11.13, 3.92], ["W", -7.95, 11.15, -3.9], ["W", -7.93, 7.98, 3.92], ["W", -6.36, 9.55, 0.0], ["W", -4.75, 11.13, -3.92], ["W", -4.79, 7.98, 3.92], ["W", -3.18, 9.55, 0.01], ["W", -1.61, 11.13, -3.92], ["W", -1.59, 7.96, 3.9], ["W", 0.0, 9.55, 0.0], ["W", 1.59, 11.15, -3.91], ["W", 1.63, 7.96, 3.9], ["W", 3.18, 9.55, -0.01], ["W", -6.36, 15.92, 0.0], ["W", 4.73, 7.96, 3.9], ["W", -6.36, 12.73, 0.0], ["W", -4.77, 14.34, -3.91], ["W", -6.38, 9.59, 7.83], ["W", -4.78, 11.15, 3.94], ["W", -3.18, 12.73, 0.0], ["W", -1.6, 14.34, -3.9], ["W", -3.19, 9.56, 7.8], ["W", -1.6, 11.16, 3.92], ["W", 0.0, 12.73, 0.0], ["W", 1.59, 14.33, -3.91], ["W", 0.0, 9.55, 7.8], ["W", 1.61, 11.12, 3.89], ["W", 3.18, 12.73, 0.0], ["W", 4.77, 14.33, -3.89], ["W", 3.18, 9.55, 7.8], ["W", 4.75, 11.12, 3.89], ["W", -4.78, 17.5, 3.91], ["W", -4.76, 14.3, 3.93], ["W", -3.19, 15.93, 0.0], ["W", -3.19, 12.73, 7.8], ["W", -1.6, 14.31, 3.92], ["W", 0.0, 15.93, 0.0], ["W", 0.02, 12.76, 7.78], ["W", 1.59, 14.32, 3.9], ["W", 3.18, 15.93, 0.0], ["W", -3.19, 19.11, 0.0], ["W", -3.18, 15.92, 7.81], ["W", -1.59, 17.51, 3.91], ["W", 0.0, 19.11, 0.0]]}, "notes_on_the_results": {"doubts": ["In r²SCAN, PBEsol and LDA a higher range of η moves the value by over 20%.", "The perfect crystal has few or slow carriers, which so few k-points sample poorly, so with few or weak defects the value may be off severalfold."]}, "run_times": ["relaxations with the learned potential PET-MAD, and not DFT, 4 runs (189 atoms): 32 to 39 s each on 4 vCPUs (AMD EPYC).", "PBEsol relaxation, in VASP, 4 runs (189 atoms): 356 to 1,162 s each on 32 vCPUs (AMD EPYC).", "r²SCAN single point with optical matrix elements, in VASP, 6 runs (189 atoms): 620 to 1,535 s each on 32 vCPUs (AMD EPYC, Intel Xeon).", "PBEsol single point with optical matrix elements, in VASP, 6 runs (189 atoms): 425 to 793 s each on 32 vCPUs (AMD EPYC, Intel Xeon).", "LDA single point with optical matrix elements, in VASP, 6 runs (189 atoms): 498 to 1,235 s each on 32 vCPUs (AMD EPYC, Intel Xeon)."]}